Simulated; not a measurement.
{"material": "A free film of non-polar orthorhombic (Pbcn) Hf0.5Zr0.5O2 with (111) faces, 5 layers of cations thick, at its crystal's own lattice, bare", "series": ["A free film of Hf0.5Zr0.5O2 with faces that come from the fluorite cube's {111}, 5 layers of cations thick, at its crystal's own lattice, bare. What changes is the phase and its face.", "A free film of Hf0.5Zr0.5O2, about 1.5 nm thick, at its crystal's own lattice, bare. What changes is the phase and its face.", "A free film of a compound in the phase non-polar orthorhombic (Pbcn) with (111) faces, 5 layers of cations thick, at its crystal's own lattice, bare. What changes is the compound.", "A free film of non-polar orthorhombic (Pbcn) Hf0.5Zr0.5O2 with (111) faces, at its crystal's own lattice, bare. What changes is the thickness.", "A free film of non-polar orthorhombic (Pbcn) Hf0.5Zr0.5O2 with (111) faces, 5 layers of cations thick, bare. What changes is the strain.", "A free film of non-polar orthorhombic (Pbcn) Hf0.5Zr0.5O2 with (111) faces, 5 layers of cations thick, at its crystal's own lattice, with both faces ended alike. What changes is the ending."], "method": "Plane-wave PAW DFT in VASP 6.6.1, with static nuclei and a 600 eV cutoff, on a neutral periodic film of Hf10Zr10O40 with 14 Å of vacuum and a dipole correction. It was cut from the crystal's r²SCAN+rVV10 structure (indexed on a cell of 4.949, 5.694 and 5.209 Å at 90.0°, 90.0° and 90.0°), with a face of 7.185 × 7.545 Å at 116.9°. Hf and Zr fill alternate planes, which cross the film. Energies are on a 1×2 k-mesh that is shifted off Γ. Levels are on a 2×2 one with Γ, which can miss a band's edge, and so are HSE06's energies, as differences from r²SCAN+rVV10's. One-shot HSE06 is HSE06's energy and levels on r²SCAN+rVV10's orbitals, without self-consistency. There is no vibrational energy, substrate or electrode. The learned potential PET-MAD, with an electrostatic term of ours, relaxed 544 arrangements of a face on 1 cut between the layers of cations, with the inside held, and then 29 whole films. It also relaxed 17 starts made from the forms that like films take at another thickness or strain, in a smaller cell or in a like compound, or from its own with Hf and Zr exchanged. With steps from PET-MAD, r²SCAN+rVV10 relaxed 6 structures, and this is the lowest that keeps the phase. The others ended -1.75, -1.75, -1.75, -1.75 and -1.75 eV from it. No larger cell was searched, and no other phase unless this film or a like one fell into it. Every atom was free, with no symmetry. The other functionals' values are single points on that structure and on its crystal's. By our own marks, a film keeps its phase if at most a twentieth of its middle layers' bonds break, as few are new, and as vectors they lie within 0.35 Å of the crystal's on average. A bond that moves by over 1.2 Å counts as broken.", "known_errors": ["r²SCAN+rVV10's bare surface energies, as means over Wulff shapes, against 17 measured on oxides, nearly all by calorimetry on powders: 28% off on average (our mark is 25%), and 7 are too large in size; the changes between them are 79% off (mark 50%), and 37 of 49 go the right way. This missed our marks. The measurements disagree too: monoclinic ZrO2 has 3.45 J/m² by its heat of solution (Radha et al., 2009), and 1.93 by that of adsorbing water (Drazin and Castro, 2015).", "r²SCAN+rVV10's shifts of the outer atoms, against 18 from diffraction on TiO2, Al2O3, MgO and ZnO: 64% off on average (our mark is 40%), and 12 are too large in size; 16 of 18 have the right sign. This missed our marks.", "The crystals' ionisation energies in HSE06, one-shot or self-consistent, against 9 from photoemission on oxides and GaN: 7% off on average (our mark is 10%), and 3 are too large in size; the changes between them are 71% off (mark 50%), and 24 of 27 go the right way. This missed our marks.", "A search with twice the effort, from another seed, found a lower form, by over 0.02 J/m², in 0 of 40 bare films that keep their phase. The largest gain was 0.00 J/m², or 0% of their mean surface energy.", "The records give the forms so found, but a film with no such start may have missed as much.", "In PBEsol, Quantum ESPRESSO's energies for each area differ from VASP's by 1.1% on average, in 82 of our bare films.", "On average over the 306 of our bare Hf0.5Zr0.5O2 films that had both, one-shot HSE06 differs from self-consistent HSE06 by 0.2% in the energy for each area, +0.05 eV (+0.6%) in the ionisation energy and +0.13 eV (+2.4%) in the gap."], "doubts": ["Some of these results are doubtful; see the notes after them."], "thickness_at_the_crystal's_density_nm": 1.52, "r²SCAN+rVV10_phase": "Of the 42 bonds that its middle has as cut, it has broken 0, and it has made 0 new. As vectors they lie 0.04 Å from the crystal's. The coordination there is 5.8. So it keeps its phase. It is only metastable, as another film that was found lies 1.75 eV a cell (87 meV per cation) lower in r²SCAN+rVV10, at the same lattice. Of the 42 bonds that that one's middle has as cut, it has broken 0, and it has made 6 new. As vectors they lie 0.52 Å from the crystal's. The coordination there is 6.7. So it has left its phase, as it was cut. Of the compound's crystals that we calculated, each turned and strained to fit, the nearest to its middle is monoclinic (P2₁/c), with the atoms a root-mean-square 0.04 Å off, and the next is non-polar orthorhombic (Pbcn), at 0.41 Å.", "energies": {"about": "The film's energy over that of its crystal, for the area of its two faces, so it's their mean.", "surface_energy_J_per_m2": {"r²SCAN+rVV10": 1.613, "r²SCAN": 1.402, "PBEsol": 1.301, "LDA": 1.503, "one-shot HSE06": 1.288, "spread_as_percent_of_the_main_value": 20}, "the_compound's_usual_phase": "monoclinic (P2₁/c)", "the_film's_energy_over_that_phase's_crystal_meV_per_cation": {"r²SCAN+rVV10": 618.8, "r²SCAN": 530.5, "PBEsol": 538.7, "LDA": 648.1, "one-shot HSE06": 471.0}, "its_own_crystal's_part_of_that_meV_per_cation": {"r²SCAN+rVV10": 131.9, "r²SCAN": 107.4, "PBEsol": 146.2, "LDA": 194.4, "one-shot HSE06": 82.2}}, "r²SCAN+rVV10_stress": {"about": "The film's stress beyond its crystal's, as the mean of its two faces. It's positive where a face would shrink, and x is along the cell's first axis.", "surface_stress_N_per_m": {"xx": 1.79, "yy": 1.65, "xy": -0.54}}, "levels_eV": {"the_top's_vacuum_over_the_bottom's": {"r²SCAN+rVV10": 0.16, "r²SCAN": 0.16, "PBEsol": 0.14, "LDA": 0.14}, "about_the_edges": "Against the vacuum beside each face. The film's own edges are its last filled and first empty levels, wherever in the film they lie. The crystal's edges are those of the bulk, placed by the mean potential at the middle layers' cations, so they leave out surface states and confinement.", "the_film's_own_edges": {"r²SCAN+rVV10": {"top": {"ionisation_energy": 7.03, "electron_affinity": 2.78}, "bottom": {"ionisation_energy": 6.88, "electron_affinity": 2.62}, "gap": 4.25}, "one-shot HSE06": {"top": {"ionisation_energy": 7.78, "electron_affinity": 2.33}, "bottom": {"ionisation_energy": 7.63, "electron_affinity": 2.17}, "gap": 5.46}}, "the_crystal's_edges": {"r²SCAN+rVV10": {"top": {"ionisation_energy": 7.81, "electron_affinity": 2.63}, "bottom": {"ionisation_energy": 7.65, "electron_affinity": 2.47}, "gap": 5.18}, "one-shot HSE06": {"top": {"ionisation_energy": 8.56, "electron_affinity": 2.17}, "bottom": {"ionisation_energy": 8.4, "electron_affinity": 2.01}, "gap": 6.39}}}, "r²SCAN+rVV10_structure": {"about": "Coordinations are Hoppe's effective ones, with their weighted bond lengths. An anion's charge is Bader's, with its hydrogens'. A face's anions are those down to 1.2 Å under its outer layer of cations.", "space_group_within_0.05_A": "P1", "its_cut_leaves_two_like_faces": true, "the_crystal": {"coordination": 5.8, "bond_A": 2.089, "bader_charge_e": 2.68, "anions": ["8 O on 3 cations at 2.10 Å, -1.34 e"]}, "layers_of_cations_from_the_top": {"coordination": [4.9, 5.8, 5.8, 5.8, 4.9], "bond_A": [2.052, 2.088, 2.086, 2.088, 2.057], "bader_charge_e": [2.62, 2.68, 2.68, 2.68, 2.62]}, "spacings_between_them_A": [3.032, 3.043, 3.035, 3.029], "their_changes_from_the_crystal's_percent": [-0.1, 0.2, 0.0, -0.2], "each_face's_anions_and_any_foreign_ones_inside": {"top": ["3 O on 2 cations at 1.98 Å, -1.26 e", "4 O on 3 cations at 2.13 Å, -1.36 e"], "bottom": ["3 O on 2 cations at 1.99 Å, -1.27 e", "4 O on 3 cations at 2.13 Å, -1.35 e"]}, "cell_A": [[7.185, 0.0, 0.0], [-3.409, 6.73, 0.0], [0.0, 0.0, 28.4]], "fractional_positions": {"O": "0.4438 0.0760 0.7538; 0.0631 0.1021 0.7443; 0.8986 0.4127 0.7405; 0.4784 0.4762 0.7236; 0.2918 0.7011 0.7140; 0.8691 0.7562 0.6873; 0.7066 0.0658 0.6815; 0.3269 0.1046 0.6674; 0.1083 0.3576 0.6487; 0.7225 0.3858 0.6398; 0.5453 0.6961 0.6326; 0.1398 0.7529 0.6108; 0.9531 0.9861 0.6009; 0.5331 0.0425 0.5791; 0.3668 0.3524 0.5731; 0.9789 0.3812 0.5627; 0.7655 0.6420 0.5427; 0.3813 0.6689 0.5310; 0.2119 0.9811 0.5247; 0.7974 0.0361 0.5040; 0.6163 0.2692 0.4934; 0.1960 0.3258 0.4732; 0.0285 0.6343 0.4676; 0.6455 0.6656 0.4544; 0.4293 0.9249 0.4348; 0.0413 0.9495 0.4255; 0.8774 0.2676 0.4184; 0.4626 0.3218 0.3973; 0.2770 0.5536 0.3862; 0.8615 0.6119 0.3636; 0.6855 0.9194 0.3589; 0.2999 0.9536 0.3499; 0.0836 0.2024 0.3306; 0.6974 0.2392 0.3180; 0.5411 0.5551 0.3095; 0.1244 0.6119 0.2871; 0.9360 0.8325 0.2724; 0.5052 0.9010 0.2569; 0.3420 0.2078 0.2551; 0.9600 0.2446 0.2462", "Zr": "0.1767 0.9199 0.7200; 0.1385 0.3723 0.7194; 0.8232 0.6623 0.6150; 0.8093 0.1626 0.6144; 0.4760 0.9485 0.5060; 0.4813 0.4505 0.5050; 0.1422 0.2287 0.4005; 0.1421 0.7330 0.4005; 0.8118 0.5243 0.2951; 0.7843 0.0132 0.2856", "Hf": "0.6196 0.2921 0.7113; 0.5953 0.7737 0.7000; 0.2685 0.0714 0.5976; 0.2634 0.5626 0.5968; 0.9279 0.8505 0.4925; 0.9312 0.3512 0.4917; 0.5988 0.1373 0.3843; 0.5907 0.6402 0.3824; 0.2335 0.3898 0.2802; 0.2644 0.9366 0.2802"}}, "notes_on_the_results": {"doubts": ["Any faces with which it leaves its phase are passed over, so its faces needn't be those that it has at other thicknesses.", "No barrier towards the lower film was calculated, so this one may only rest on a shoulder on the way there."]}, "run_times": ["a crystal's r²SCAN+rVV10 relaxation in VASP, with steps from PET-MAD, 5 runs (12 to 24 atoms): 246 to 776 s each on 16 vCPUs (AMD EPYC, Intel Xeon).", "a search of the faces with the learned potential PET-MAD, 2 runs (60 atoms): 283 to 562 s each on 16 vCPUs (AMD EPYC, Intel Xeon).", "a film's r²SCAN+rVV10 relaxation in VASP, with steps from PET-MAD, 9 runs (60 atoms): 413 to 2,339 s each on 16 vCPUs (AMD EPYC, Intel Xeon).", "relaxations with the learned potential PET-MAD, 2 runs (60 atoms): 85 to 135 s each on 8 vCPUs (AMD EPYC).", "a film's single points in VASP, in r²SCAN+rVV10, r²SCAN, PBEsol and the LDA, with Bader's charges by critic2 (60 atoms): 1,195 s on 16 vCPUs (Intel Xeon).", "a film's one-shot HSE06 single point in VASP, after one in r²SCAN+rVV10 (60 atoms): 1,715 s on 16 vCPUs (AMD EPYC).", "a crystal's single points in VASP, in r²SCAN+rVV10, r²SCAN, PBEsol and the LDA, with Bader's charges by critic2 (12 atoms): 237 s on 8 vCPUs (AMD EPYC).", "a crystal's one-shot HSE06 single point in VASP, after one in r²SCAN+rVV10, 3 runs (12 atoms): 189 to 350 s each on 8 vCPUs (AMD EPYC).", "a crystal's single points in VASP, in r²SCAN+rVV10, r²SCAN, PBEsol and the LDA, with Bader's charges by critic2, 2 runs (12 atoms): 199 to 322 s each on 16 vCPUs (AMD EPYC, Intel Xeon)."]}